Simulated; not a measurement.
{"formula": "CoGeS", "space_group": "P2_1", "property": "band gap", "method": {"name": "HSE06, without phonons or spin–orbit coupling, but for the values that name the coupling", "program": "dft", "known_error": "In our tests on eight compounds of Cr, Fe, Co or Ni without moments, HSE06's gap was always wider than the measured one, by 0.5 to 2.3 eV, about as much as it lay above plain r²SCAN's."}, "notes": ["If this gap lies between the filled and the empty d levels of Co, HSE06 may overstate it, since in pyrite it sets such levels over 1 eV farther apart than GW does (Zhang and Jiang, 2021, Front. Chem. 9, 747972).", "HSE06's band edges were sought on its k-mesh, at points where the ground state's bands lie at or near their edges, and where its own levels pointed to a narrower gap. So a place that symmetry doesn't fix is usually taken from those bands, and is only rough.", "Coordinates of k are in the reciprocal axes of the conventional cell."], "structure": {"cell": {"a": 5.759, "b": 5.674, "c": 5.81, "beta": 115.2}, "sites": [["Co", "2a", 0.2108, 0, 0.4768], ["Co", "2a", 0.2444, 0.4979, 0.9496], ["Ge", "2a", 0.155, 0.1349, 0.0738], ["Ge", "2a", 0.3473, 0.6323, 0.384], ["S", "2a", 0.16, 0.3692, 0.5739], ["S", "2a", 0.3499, 0.8744, 0.8798]], "relaxed_in": "r²SCAN", "starting_structure": "a calculated one from the Alexandria database"}, "values": {"band_gap_eV": 0.97, "gap_type": "indirect", "valence_top_at": "near k = (0.37, 0.02, 0.14)", "conduction_bottom_at": "near k = (0.38, 0.12, 0.04)", "least_direct_gap_eV": 1.01, "least_direct_gap_at": "near k = (0.39, 0, 0.05)", "band_gap_with_spin_orbit_eV": 0.94}, "ground_state": {"method": "r²SCAN", "program": "dft", "energy_above_hull_meV_per_atom": 20, "band_gap_eV": 0.5, "magnetic_order": "none"}, "notes_on_the_results": {"notes": ["At their nearest, the two edges' k-points lie 0.17 Å⁻¹ apart.", "The gap with spin–orbit coupling is HSE06's, less the 0.03 eV that the coupling takes from the gap in r²SCAN on this structure."]}, "run_times": {"this_property": ["HSE06 single point with band energies (12 atoms, 96 k-points, bands at 13 k-points): 52 s on 16 vCPUs (AMD EPYC).", "HSE06 single point (12 atoms, 96 k-points): 29 s on 16 vCPUs (AMD EPYC).", "r²SCAN+SOC single point with band energies (12 atoms, 96 k-points, with a search for the band edges over many further k-points): 42 s on 16 vCPUs (AMD EPYC).", "Together these used 33 vCPU-minutes.", "Of these, the runs added for a study of the band edges with spin–orbit coupling (methods run: r²SCAN+SOC) used 11 vCPU-minutes.", "A calculation may also rest on runs that weren't added for it."]}}